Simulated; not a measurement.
{"formula": "Ba2SrNpS6", "space_group": "P2_1/c", "property": "altermagnetism and spin splitting", "method": {"name": "r²SCAN+rVV10", "program": "dft", "known_error": "Its classing of a given order agreed with a second analysis for all 137 antiferromagnets in our tests, so it is as sure as the calculated order and structure."}, "notes": ["The values leave out spin–orbit coupling.", "The remaining notes are on the crystal's structure and ground state.", "A partly filled 5f shell has several states in r²SCAN, and a calculation can end in one that is up to 0.1 eV per atom above the lowest, with another gap and another ranking of the magnetic orders.", "The moments on neptunium are the spins alone, without the orbital moment, which opposes the spin and is usually as large or larger. The real moments on neptunium, and their order, may be quite different, or they may vanish.", "r²SCAN puts the filled 5f levels of neptunium too high and the empty ones too low, so the real gap may be much wider than r²SCAN's.", "r²SCAN+rVV10 can choose the wrong magnetic order, or give one to a crystal that really has none."], "structure": {"cell": {"a": 7.173, "b": 7.62, "c": 12.626, "beta": 124.69}, "sites": [["Ba", "4e", 0.2708, 0.0723, 0.7491], ["Sr", "2a", 0, 0, 0], ["Np", "2d", 0.5, 0, 0.5], ["S", "4e", 0.1685, 0.029, 0.2674], ["S", "4e", 0.258, 0.6793, 0.0472], ["S", "4e", 0.3797, 0.2168, 0.0541]], "relaxed_in": "r²SCAN+rVV10", "starting_structure": "a calculated one from the Alexandria database"}, "values": {"is_altermagnet": false, "largest_spin_moment_within_a_sphere_μB": 1.6, "best_other_order_less_best_altermagnet_meV_per_magnetic_atom": -1.7}, "ground_state": {"method": "r²SCAN+rVV10", "program": "dft", "energy_above_hull_meV_per_atom": 98, "magnetic_order": "antiferromagnetic"}, "notes_on_the_results": {"notes": ["In the calculated order, spins are opposed in all of the Np–Np pairs at 7.17 Å and in half at 7.37 Å. The real crystal's pattern can be another.", "It isn't an altermagnet, since a translation takes one spin's atoms to the other's, which makes the two spins' bands the same at every k-point. Of the orders that were searched, the best altermagnet lies 1.7 meV per Np higher. That compares the best order of each sort on the structure and k-points of the search's rougher runs, and so leaves out what each gains by relaxing."]}}